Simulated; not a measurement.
{"formula": "BaCuAs", "space_group": "P-6m2", "property": "piezoelectric response", "method": {"name": "r²SCAN+rVV10, from the Berry phases and stresses of strained cells, the Born charges and the vibrations at Γ, at 0 K, with the response to a field in r²SCAN", "program": "dft", "known_error": "In our tests of r²SCAN on three crystals like wurtzite, d₃₃ was 2 to 20% from the measured one, and a soft crystal's coefficients, or those whose electrons' and atoms' parts largely cancel, can be much further off."}, "notes": ["The coefficients are the independent ones of one domain, in Voigt's notation, with x along a and y in the plane of a and b. e is for a held strain, and d for a free crystal. Both change sign in the inverted crystal."], "caution": "Some of these results are doubtful; see the notes after them.", "values": {"largest_longitudinal_e_C_per_m2": 0.3, "largest_longitudinal_d_pC_per_N": 3.4, "largest_shear_d_pC_per_N": 6.8, "size_of_hydrostatic_d_pC_per_N": 0.0, "largest_longitudinal_g_mV_m_per_N": 19.9, "largest_thickness_coupling_k2_percent": 0.4, "largest_shear_thickness_coupling_k2_percent": 1.2, "largest_clamped_film_e31f_C_per_m2": 0.39, "largest_harvesting_figure_GPa": 0.88, "e_C_per_m2": {"e22": -0.3}, "d_pC_per_N": {"d22": -3.4}, "elastic_constants_GPa": {"C11": 125, "C12": 37.6, "C13": 27.1, "C33": 108, "C44": 32.9}}, "structure": {"cell": {"a": 4.292, "c": 4.626}, "sites": [["Ba", "1a", 0, 0, 0], ["Cu", "1d", "1/3", "2/3", 0.5], ["As", "1f", "2/3", "1/3", 0.5]], "relaxed_in": "r²SCAN+rVV10", "starting_structure": "a calculated one from the Alexandria database"}, "ground_state": {"method": "r²SCAN+rVV10", "program": "dft", "energy_above_hull_meV_per_atom": 0, "magnetic_order": "none"}, "notes_on_the_results": {"notes": ["Those differ slightly, which adds to the error of any difference between the runs, and can by itself fail a check.", "The longitudinal e is largest in size along the lattice's [1 −1 0], at −0.30 C/m². Of that, −0.17 comes from the electrons with the atoms held, and −0.13 from the atoms' shifts, to which the vibration at 102 cm⁻¹ (49% Ba, 32% Cu and 19% As, by kinetic energy) gives −0.16.", "A plate's most nearly longitudinal thickness vibration has a coupling k² of up to 0.4%, with the plate's normal along the lattice's [1 −1 0]. Along it, the static permittivity with the cell held is 19.0, and the stiffness against stretching is 125 GPa. A shear thickness vibration's k² is up to 1.2%, with the normal along a. Its motion is along (x, y, z) = (0.00, 1.00, 0.00), with an e of 0.30 C/m² in size and a stiffness at zero field of 43.9 GPa. The static permittivity along that normal is 19.0.", "In a film that its substrate holds in the plane, the transverse coefficient e₃₁,f, which is the charge on its faces for a stretch in the plane, is up to 0.39 C/m² in size, with the film's normal along the lattice's [1 −1 0]. With that normal, e₃₁,f is +0.39 C/m² for a stretch along (x, y, z) = (0.50, 0.87, 0.00), against +0.06 for one across that. Of the +0.39, +0.23 comes from the electrons with the atoms held, and +0.16 from the atoms' shifts, to which the vibration at 102 cm⁻¹ (49% Ba, 32% Cu and 19% As, by kinetic energy) gives +0.21. The harvesting figure e₃₁,f²/ε is up to 0.88 GPa, with the normal along the lattice's [1 −1 0], where the film's relative permittivity is 19.1.", "In size, the largest longitudinal d is 3.4 pC/N, along the lattice's [1 −1 0]. The largest voltage coefficient g of a plate with electrodes on its faces, which is d over the free crystal's permittivity, both along its normal, is 19.9 mV m/N, along the lattice's [1 −1 0]. The largest shear coefficient of any cut is 6.8 pC/N in size, with the field along a, and the shear in a plane that contains the field. The crystal isn't polar, so an equal pressure on all sides gives no polarisation.", "The remaining notes are on the crystal's structure and ground state.", "In r²SCAN+rVV10, a gap as narrow as this crystal's is often half the real one, or less."]}, "run_times": {"this_property": ["r²SCAN+rVV10 finite-difference Γ-point phonons with their ground state (3 atoms, 7×7×7 k-mesh): 34 s on 4 vCPUs (AMD EPYC).", "r²SCAN DFPT permittivity and Born charges with their ground state (3 atoms, 7×7×7 k-mesh, 2,548-point k-mesh for the density and further k-points of its own for the field's response): 1.9 min on 4 vCPUs (AMD EPYC).", "r²SCAN+rVV10 single point with Berry-phase polarisation, 4 runs (3 atoms, 1,210 k-points): 9 to 25 s each on 4 vCPUs (AMD EPYC), summing to 54 s.", "r²SCAN+rVV10 single point with Berry-phase polarisation (3 atoms, 1,210 k-points): 58 s on 4 vCPUs (AMD EPYC).", "Together these used 17 vCPU-minutes."]}}